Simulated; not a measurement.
{"formula": "Sr4As2Se", "space_group": "Fd-3m", "property": "spin–orbit splittings at the band edges", "method": {"name": "r²SCAN with spin–orbit coupling", "program": "dft", "known_error": "In our tests on 11 semiconductors with no atom heavier than tellurium, r²SCAN's split-off energies were typically 5% under the measured ones (in Carrier and Wei, arXiv:cond-mat/0403409), while its gaps are usually too narrow, and its spin splittings have had only one test against measurement (Sakano et al., arXiv:1205.3005)."}, "notes": ["The bands, and so the gap, were made self-consistent with spin–orbit coupling, with no atom moved.", "The crystal has an inversion, which with time reversal keeps every level twofold, so no band's spins are split.", "The remaining notes are on the crystal's structure and ground state.", "The gap in r²SCAN+rVV10 is typically 20 to 30% too narrow, by our tests."], "values": {"r²SCAN_gap_without_the_coupling_eV": 1.26, "r²SCAN_gap_with_the_coupling_eV": 1.2, "valence_top_at": "Γ", "conduction_bottom_at": "Γ", "valence_spin_splitting_meV": 0, "valence_spin_splitting_coefficient_α_eV_Å": 0, "conduction_spin_splitting_meV": 0, "conduction_spin_splitting_coefficient_α_eV_Å": 0}, "structure": {"origin_choice": 2, "cell": {"a": 12.915}, "sites": [["Sr", "32e", 0.2375, 0.2375, 0.2375], ["As", "16c", 0, 0, 0], ["Se", "8b", 0.375, 0.375, 0.375]], "relaxed_in": "r²SCAN+rVV10", "starting_structure": "a calculated one from the Alexandria database"}, "ground_state": {"method": "r²SCAN+rVV10", "program": "dft", "energy_above_hull_meV_per_atom": 127, "magnetic_order": "none"}, "notes_on_the_results": {"notes": ["Without the coupling, the valence edge at Γ is a threefold level. With it, the second pair of levels there lies under 1 meV lower than the first, and the third 93 meV lower. The closest fit to one threefold level has a split-off energy of 93 meV. That doesn't count as a value, since without the coupling another level lies only 43 meV beyond it, and may be among those pairs.", "Without the coupling, the conduction edge isn't a threefold level that lies clear of the other bands, so it gets no split-off energy."]}, "run_times": {"this_property": ["r²SCAN single point, 2 runs (14 atoms): 12 s (16 k-points) and 16 s (4×4×4 k-mesh) on 4 vCPUs (AMD EPYC).", "r²SCAN single point with band energies, 2 runs (14 atoms, 16 k-points): 9 s (bands at 2 k-points) and 23 s (bands at 22 k-points) on 4 vCPUs (AMD EPYC).", "r²SCAN+SOC single point with band energies (14 atoms, 16 k-points, with a search for the band edges over many further k-points): 12 s on 16 vCPUs (AMD EPYC).", "Together these used 7.2 vCPU-minutes."]}}